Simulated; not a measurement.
{"formula": "Ba2B10O17", "space_group": "P-1", "property": "relaxed structure and ground state", "method": {"name": "r²SCANh", "program": "dft", "in_general": "The crystal is relaxed with density functional theory in a plane-wave PAW code, using r²SCANh, a hybrid of r²SCAN with a tenth of exact exchange, with spin. DFT starts from a learned potential's guess (PET-MAD or PET-OMat) where that lies near the starting structure, and from the starting structure too where the guess goes far. A few collinear magnetic orders are tried wherever a moment survives, and the relaxation keeps the starting symmetry unless such an order lowers it. All this is at 0 K, for perfectly ordered crystals, without zero-point energy, spin–orbit coupling, a Hubbard U or long-range dispersion forces. Here r²SCAN relaxes each crystal first and searches its magnetic orders. r²SCANh then relaxes it again on a coarser k-mesh, and its energy is corrected to the usual mesh by the change that r²SCAN shows between the two. That leaves an error of about 2 meV per atom in an insulator, and up to 20 in a metal. Where both functionals give a crystal no moments and a gap of over 0.15 eV, and r²SCAN shows that the coarser mesh displaces its structure, that is corrected in the same way."}, "structure": {"cell": {"a": 6.719, "b": 9.908, "c": 10.092, "alpha": 76.12, "beta": 82.75, "gamma": 72.89}, "sites": [["Ba", "2i", 0.2282, 0.4775, 0.2092], ["Ba", "2i", 0.2477, 0.0217, 0.2781], ["B", "2i", 0.0143, 0.7685, 0.4741], ["B", "2i", 0.1358, 0.2498, 0.98], ["B", "2i", 0.216, 0.7069, 0.8839], ["B", "2i", 0.2366, 0.5045, 0.5309], ["B", "2i", 0.2467, 0.1074, 0.698], ["B", "2i", 0.2691, 0.9908, 0.9533], ["B", "2i", 0.2728, 0.7992, 0.6299], ["B", "2i", 0.3008, 0.3891, 0.7828], ["B", "2i", 0.3576, 0.2437, 0.4765], ["B", "2i", 0.5032, 0.7294, 0.0111], ["O", "2i", 0.0507, 0.1341, 0.6601], ["O", "2i", 0.0699, 0.6651, 0.9768], ["O", "2i", 0.1337, 0.0978, 0.0087], ["O", "2i", 0.121, 0.624, 0.4485], ["O", "2i", 0.1603, 0.3117, 0.8329], ["O", "2i", 0.1567, 0.7771, 0.7538], ["O", "2i", 0.1668, 0.2312, 0.4302], ["O", "2i", 0.1673, 0.8292, 0.5154], ["O", "2i", 0.249, 0.4978, 0.6676], ["O", "2i", 0.2956, 0.2625, 0.055], ["O", "2i", 0.3211, 0.0091, 0.8156], ["O", "2i", 0.3637, 0.8664, 0.0396], ["O", "2i", 0.3462, 0.3953, 0.4693], ["O", "2i", 0.3971, 0.158, 0.6145], ["O", "2i", 0.415, 0.6703, 0.9199], ["O", "2i", 0.4742, 0.8022, 0.6256], ["O", "2i", 0.4693, 0.3733, 0.8517]], "relaxed_in": "r²SCANh", "starting_structure": "a measured one from the Crystallography Open Database", "before_relaxation": {"space_group": "P-1", "cell": {"a": 6.713, "b": 9.87, "c": 10, "alpha": 76.86, "beta": 83.2, "gamma": 73.33}, "sites": [["Ba", "2i", 0.2269, 0.4766, 0.2026], ["Ba", "2i", 0.2517, 0.0198, 0.2783], ["B", "2i", 0.0182, 0.7677, 0.4733], ["B", "2i", 0.1418, 0.2532, 0.9828], ["B", "2i", 0.2059, 0.7041, 0.8825], ["B", "2i", 0.2378, 0.5043, 0.5288], ["B", "2i", 0.2439, 0.1106, 0.6989], ["B", "2i", 0.2587, 0.995, 0.9553], ["B", "2i", 0.2772, 0.8027, 0.6299], ["B", "2i", 0.3035, 0.3872, 0.7813], ["B", "2i", 0.3543, 0.2433, 0.4757], ["B", "2i", 0.487, 0.7331, 0.0173], ["O", "2i", 0.0475, 0.135, 0.6623], ["O", "2i", 0.0517, 0.6559, 0.9628], ["O", "2i", 0.123, 0.1037, 0.0101], ["O", "2i", 0.1233, 0.6236, 0.4456], ["O", "2i", 0.1565, 0.3162, 0.8349], ["O", "2i", 0.157, 0.7825, 0.7529], ["O", "2i", 0.1627, 0.2303, 0.429], ["O", "2i", 0.1735, 0.8308, 0.5133], ["O", "2i", 0.248, 0.4976, 0.6664], ["O", "2i", 0.3154, 0.2558, 0.0539], ["O", "2i", 0.3202, 0.0135, 0.8183], ["O", "2i", 0.3457, 0.8702, 0.0435], ["O", "2i", 0.3471, 0.3961, 0.4653], ["O", "2i", 0.3942, 0.1611, 0.6153], ["O", "2i", 0.3974, 0.6653, 0.9311], ["O", "2i", 0.4782, 0.8061, 0.6269], ["O", "2i", 0.4793, 0.3664, 0.8446]]}}, "values": {"volume_Å3_per_atom": 10.73, "density_g_per_cm3": 3.49, "formation_energy_eV_per_atom": -2.793, "band_gap_eV": 7.38, "least_direct_gap_eV": 7.47, "magnetic_order": "none"}, "measured": ["Measured at an unlisted temperature: a = 6.713 Å, b = 9.870 Å, c = 10.000 Å, α = 76.86°, β = 83.20° and γ = 73.33° (Liu et al., Dalton Transactions, 2014; COD 7031260). The relaxed volume is 0.8% larger. In the measured cell, the relaxed fractional coordinates put every atom within 0.25 Å of its measured place."], "notes_on_the_results": {"notes": ["Relaxed Ba₂B₁₀O₁₇: space group P-1, 58 atoms in the primitive cell, 10.73 Å³ per atom, 3.49 g/cm³", "Neighbours: Ba1 and Ba2 have 10 O at 2.70 to 3.27 Å [1 more O at 3.40 to 3.45 Å]. B1, B2, B9 and B10 have 4 O at 1.44 to 1.51 Å. B3, B4, B5, B6, B7 and B8 have 3 O at 1.35 to 1.39 Å. O1, O2, O3, O4, O5, O6, O8, O11, O13, O14, O15 and O17 have 2 B at 1.35 to 1.51 Å (119 to 139° apart) and 1 Ba at 2.70 to 3.01 Å. O7 and O10 have 2 B at 1.44 to 1.47 Å (119 to 121° apart) and 2 Ba at 2.76 to 2.97 Å. O9 and O12 have 2 B at 1.36 to 1.47 Å (131 to 136° apart) and 1 Ba at 3.06 to 3.25 Å. O16 has 2 B at 1.36 and 1.47 Å (127° apart) and 2 Ba at 3.13 and 3.27 Å. The shortest Ba–B distance is 3.13 Å.", "Formation energy: −2.793 eV per atom, from bcc Ba (space group Im-3m), α-rhombohedral B (space group R-3m) and O₂ molecules.", "Magnetism: no moments.", "r²SCAN had relaxed the crystal to 10.79 Å³ per atom.", "Band gap (r²SCANh): 7.38 eV, indirect, from the zone-boundary point k = (0.5, 0, 0) to Γ. The least direct gap is 7.47 eV, at Γ. On this structure r²SCAN's gap is 6.49 eV, and its least direct gap is 6.58 eV. Here k is in the reciprocal axes of the conventional cell."]}, "run_times": {"this_calculation": ["The learned potential PET-MAD, first guess at the structure, which DFT may not use (58 atoms): 33 s on 4 vCPUs (AMD EPYC).", "r²SCAN single point, 4 runs (58 atoms): from 6 s (8 k-points) to 29 s (72 k-points) on 16 vCPUs, summing to 83 s.", "r²SCAN relaxation (58 atoms, 18 k-points, 8 steps): 24 s on 16 vCPUs (AMD EPYC).", "r²SCANh relaxation (58 atoms, 8 k-points, 6 steps): 2.9 min on 16 vCPUs (AMD EPYC).", "r²SCAN single point with band energies, 3 runs (58 atoms, 18 k-points): from 14 s (bands at 15 k-points) to 39 s (bands at 77 k-points) on 16 vCPUs (AMD EPYC), summing to 76 s.", "r²SCANh single point with band energies (58 atoms, 12 k-points, bands at 2 k-points): 53 s on 32 vCPUs (Intel Xeon).", "Together these used 2.1 vCPU-hours."]}}